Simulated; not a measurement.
{"formula": "Ca5AgCl12", "space_group": "C2/m", "property": "a calculation that gave no result", "of": {"calculation": "magnetocrystalline anisotropy", "settings": {"functional": "r2SCAN", "self-consistent": false}}, "method": {"name": "magnetocrystalline anisotropy, for the crystal as relaxed in r²SCAN+rVV10", "program": "dft"}, "notes": ["The remaining notes are on the crystal's structure and ground state.", "Without a U, the gap in r²SCAN+rVV10 of a compound with moments on an open d shell can be several times too narrow.", "r²SCAN+rVV10 can choose the wrong magnetic order, or give one to a crystal that really has none."], "caution": "The crystal's structure or ground state is in some doubt; see the notes after the results.", "structure": {"cell": {"a": 7.076, "b": 11.958, "c": 11.75, "beta": 103.52}, "sites": [["Ag", "2a", 0, 0, 0], ["Ca", "2d", 0, 0.5, 0.5], ["Ca", "4g", 0, 0.3376, 0], ["Ca", "4h", 0, 0.166, 0.5], ["Cl", "4i", 0.1227, 0, 0.3767], ["Cl", "4i", 0.2992, 0, 0.8683], ["Cl", "8j", 0.1985, 0.1541, 0.1165], ["Cl", "8j", 0.1195, 0.3321, 0.3751]], "relaxed_in": "r²SCAN+rVV10", "starting_structure": "a calculated one from the Alexandria database"}, "ground_state": {"method": "r²SCAN+rVV10", "program": "dft", "energy_above_hull_meV_per_atom": 47, "magnetic_order": "ferromagnetic", "kind_of_order_is_decided_in_this_method": false}, "notes_on_the_results": {"notes": ["The anisotropy is not settled, since second variation couldn't be solved, and self-consistent runs alone aren't made for an order of so low a symmetry. The finest k-mesh has 45 points, with a smearing of 0.05 eV.", "The remaining notes are on the crystal's structure and ground state.", "The magnetic order is undecided, since the lowest states are too close to rank with confidence."]}, "run_times": {"this_calculation": ["r²SCAN single point with force-theorem magnetic anisotropy, stopped by an error (18 atoms, 45 k-points, spin-polarised): 1.9 min on 16 vCPUs (Intel Xeon).", "r²SCAN single point (18 atoms, 45 k-points, spin-polarised): 30 s on 16 vCPUs (Intel Xeon).", "pymatgen, Ewald sums of magnetic dipoles: 1 s on 4 vCPUs (AMD EPYC).", "Together these used 38 vCPU-minutes."]}}